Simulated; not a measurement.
{"formula": "KErW2O8", "space_group": "C2/c", "property": "vacancy", "of": {"defect": "W vacancy", "charge": 0}, "method": {"name": "r²SCAN supercell, relaxed in a fixed cell", "program": "our DFT code", "known_error": "In 25 pure metals the vacancy's energy was 0.3 eV from the measured one on average and up to 1.1 eV off, and five vacancies other than O's in compounds with a gap were 0.2 to 1.1 eV too low; no alloy or metallic compound was checked, and of magnetic compounds only two oxides, whose O vacancies were 0.3 and 0.9 eV too high."}, "notes": ["It is in a supercell of 96 atoms that repeats every 10.6 Å.", "The 4f electrons of Er are held in the core, so a vacancy's electrons or holes can't change their number here. If they do in the real crystal, the vacancy takes less energy.", "In the compound the chemical potential of W is at most its element's, and wherever it is lower, the vacancy costs less by as much.", "Only the neutral defect was calculated, though in a crystal with a gap a charged one may cost less.", "The values leave out spin–orbit coupling.", "The remaining notes are on the crystal's structure and ground state.", "Er is calculated as trivalent, with its 4f electrons held in the core, so their moment and levels are left out. Its PAW file is pslibrary's, regenerated with an added f projector that was set by agreement with VASP.", "The gap in r²SCAN is usually too narrow, but the 4f levels that are left out, above all Pr's and Tb's, can really lie inside a wide gap, and make the real one narrower still.", "The ground state's values with spin–orbit coupling are our DFT code's without it, plus the changes that VASP finds in r²SCAN, since our DFT code can't add it with our PAW files that hold 4f electrons in the core."], "caution": "Some of these results are doubtful; see the notes after them.", "structure": {"cell": {"a": 10.614, "b": 10.287, "c": 7.516, "beta": 130.8}, "sites": [["K", "4e", 0, 0.2006, 0.25], ["Er", "4e", 0, 0.7722, 0.25], ["W", "8f", 0.1974, 0.5005, 0.7361], ["O", "8f", 0.0232, 0.391, 0.9692], ["O", "8f", 0.125, 0.0825, 0.6885], ["O", "8f", 0.1918, 0.4236, 0.4443], ["O", "8f", 0.2235, 0.1579, 0.1231]], "relaxed_in": "r²SCAN", "starting_structure": "a calculated one from the Materials Project"}, "values": {"formation_energy_with_its_atom_put_in_its_element_eV": 13.55, "element_as": "bcc W (space group Im-3m)", "change_of_net_moment_without_4f_moments_muB": 0.0}, "ground_state": {"method": "r²SCAN", "program": "our DFT code", "energy_above_hull_meV_per_atom": 0, "magnetic_order_without_4f_moments": "none"}, "notes_on_the_results": {"notes": ["Those differ slightly, which adds to the error of any difference between the runs, and can by itself fail a check.", "With no atom moved, it would take 23.15 eV in a run without spin, and perhaps far less with spin.", "Relaxing moves the nearest atoms: 5 O by between 1.02 Å inwards and 0.37 Å outwards. That counts only the distance from the site, and the whole move is up to 1.80 Å. The distances that shorten by 0.4 Å or more, to under 3.6 Å, are 1 O–O from 2.85 to 1.33 Å, 1 O–O from 2.73 to 1.46 Å, 1 O–O from 2.84 to 1.51 Å, 1 K–O from 4.29 to 3.21 Å, 1 K–O from 4.32 to 3.39 Å, 1 Er–O from 3.94 to 3.24 Å and 8 more, which may include new bonds.", "The crystal's gap in r²SCAN is 4.07 eV, and the vacancy leaves 2.0 electrons in it, about 0.5 eV above the valence band, and 2.0 electrons in it, about 1.0 eV above the valence band.", "A learned potential (PET-OMat) gave DFT its first guess. It also pushed the atoms around this vacancy to look for other minima, and the lowest that it reached in that way led DFT to the form that counts. Such a search can miss a still lower one. Ten further starting structures for DFT had a new bond or two between the vacancy's anions, or one anion moved into the empty site. Those gave no clearly lower form. Also relaxed: the same site from its first guess, 0.03 eV higher (its largest move is O's 1.73 Å, its shortest new contact is O–O at 1.33 Å and its highest filled level lies about 0.8 eV above the valence band); the same site from a starting structure with an anion in the empty site, 0.39 eV higher (its largest move is O's 2.19 Å, its shortest new contact is O–O at 1.33 Å and its highest filled level lies about 0.7 eV above the valence band); the same site from a starting structure with an anion in the empty site, 0.42 eV higher (its largest move is O's 2.49 Å, its shortest new contact is O–O at 1.32 Å and its highest filled level lies about 1.0 eV above the valence band); the same site from a starting structure with bonded anions, 0.56 eV higher; the same site from a starting structure with an anion in the empty site, 1.25 eV higher; the same site from a starting structure with bonded anions, 1.43 eV higher; the same site from a starting structure with bonded anions, 1.45 eV higher; the same site from a starting structure with bonded anions, 1.61 eV higher; the same site from a starting structure with bonded anions, 1.70 eV higher; the same site from the undistorted crystal, 2.24 eV higher; the same site from a starting structure with bonded anions, 2.39 eV higher."]}, "run_times": {"this_property": ["The learned potential PET-OMat, relaxations of a supercell with a vacancy (95 atoms, 1 defect position): 4.2 min on 16 vCPUs (AMD EPYC).", "Our DFT code, r²SCAN relaxation in a fixed cell, 20 runs (6 k-points): from 55 s (95 atoms, 15 steps) to 5.8 min (95 atoms, spin-polarised, 17 steps) on 16 vCPUs, summing to 55 min.", "Our DFT code, r²SCAN single point, 27 runs (95 atoms): from 23 s (6 k-points, spin-polarised) to 4.2 min (16 k-points, spin-polarised) on 16 vCPUs, summing to 30 min.", "Our DFT code, r²SCAN single point, 2 runs (24 atoms): 17 s (24 k-points) and 27 s (4×4×4 k-mesh) on 4 vCPUs (Intel Xeon).", "Our DFT code, r²SCAN single point (95 atoms, 6 k-points, spin-polarised): 98 s on 16 vCPUs (AMD EPYC).", "Together these used 24 vCPU-hours.", "Its runs, timed or not, include those on the perfect crystal, but not any shared ones behind its element's energy."]}}